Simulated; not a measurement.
{"formula": "MgO", "crystal": "MgO", "space_group": "Fm-3m", "property": "how much a point defect lowers the lattice thermal conductivity", "of": {"defect": "Co on Mg's site", "site": "4a (0, 0, 0)", "charge": 0, "unpaired_electrons": 3, "guest's_distance_from_that_site_in_r²SCAN_Å": 0.0, "masses_amu": {"Co": 58.9, "Mg": 24.3}, "1e20_per_cm3_as_percent_of_the_atoms": 0.092}, "series": ["Defects on Mg's site in MgO, at a charge of 0, as scatterers of heat", "Co on Mg's site in MgO, at each charge, as a scatterer of heat", "Co on Mg's site in different crystals, at a charge of 0, as a scatterer of heat"], "method": {"programs": "VASP 6.6.1 for the forces, phono3py 4.13 for three-phonon scattering and the Boltzmann equation, FourPhonon 1.3 for four-phonon scattering, and our own scripts for the sum over the three lowest branches, isotope scattering (by Tamura's formula), relaxations, force constants and T-matrix", "steps": ["The defect's spin and starting structure were taken from a separate search of ours in VASP, among several structures. By that search's energies in r²SCAN, set against HSE06's band edges, this is its stable charge for Fermi levels from 2.47 to 4.84 eV above the valence-band top, in a gap of 6.54 eV.", "It was relaxed in r²SCAN in supercells of 64 and 216 sites, and from r²SCAN's structure in HSE06 and in PBEsol in 64, each at that method's own lattice constants, with its spin held. Since one k-point can distort a defect in the small supercell, r²SCAN relaxed it there with 4 symmetric ones, and the force that one alone then leaves was taken out of the other two methods' relaxations. Its distances and stretching constants are given for the large supercell in r²SCAN, and for the small one in the other two. ", "In each of those, force constants were calculated for the guest and its first neighbours, and for any far-moved or spin-bearing atoms and their neighbours, by moves of ±0.02 Å, with symmetry used for equivalent atoms. In r²SCAN's small supercell that was done for the nearest 19 atoms, out to about the second neighbours, and every method takes the outer ones' part from there. HSE06 and PBEsol take the change from the small supercell to the large one from r²SCAN. Further out, to about 8 Å, the change in the force constants comes from the defect's strain and the pure crystal's third-order constants.", "Each phonon's rate of scattering is the T-matrix's, which holds to all orders for one defect in an endless crystal (after Mingo and others, 2010). It's averaged over the defect's orientations, multiplied by the concentration, and added to the phonon's other rates. A rate that is given for a frequency is a weighted mean over the phonons within about 12% of it, each scaled to it as the fourth power (or within about 20% and as the square, for the pure crystal's). So near a sharp resonance it can be far from the rate at that very frequency. Mass and bonds interfere, so their separate parts don't add up to the whole. A resonance here is a frequency at which one scattering channel's phase shift rises through an odd multiple of π/2, where that channel scatters as strongly as it can. It may be sharp or very broad, and is counted only if the shift goes on by at least 0.1π before it falls back. The shifts are found with the crystal's spectrum smoothed over about 0.2% of its highest frequency, so a resonance that needs a sharper feature of that spectrum, such as a flat band's edge, isn't counted. In 200 tests on coarser grids of frequencies and wavevectors, 96% gave the same result within 3%. In the others the lowest resonance moved by up to 60%, or was found on only one grid.", "The pure crystal was relaxed in each method, at 0 K and with no thermal expansion. HSE06's was relaxed in r²SCAN with the hybrid's change in the forces and stress added, as found in a supercell of 64 atoms.", "Its harmonic force constants come from moving each atom by ±0.02 Å, in r²SCAN in a supercell of 216 atoms. HSE06's and PBEsol's are those, plus the method's own difference from r²SCAN in 64 atoms. Each supercell has one k-point, away from Γ, and a cutoff of 420 eV. The dipoles' long-range part has VASP's Born charges in PBEsol, and the electronic permittivity in r²SCAN from our DFT code. It's multiplied by 1.01 in HSE06 and 0.92 in PBEsol, as fitted to their distant force constants.", "Its third- and fourth-order constants were fitted to the forces in small, randomly shaken supercells, in r²SCAN and in PBEsol. HSE06 has no fit of its own. It takes r²SCAN's, with the third order multiplied by 0.98, the ratio of the two methods' cubic forces in one shaken supercell.", "The conductivity is the lattice's alone, with three-phonon, four-phonon and natural isotope scattering, and is a mean over directions unless one is named. Relaxation times were summed over a mesh of 29,791 wavevectors, except in the three lowest branches, which our own script summed over 6,000 distinct ones that crowd towards Γ. There the three- and four-phonon rates are interpolated, with the three-phonon ones near Γ calculated on meshes two and four times as fine. For longer waves than were calculated, both are taken to fall as the square of the frequency. What the full solution of the Boltzmann equation adds to the relaxation times' result was taken from a mesh of 9,261 wavevectors, and the tunnelling between branches was added."], "known_error": "This method missed our pass mark against measurements at 300 K. For 11 impurities that give few free carriers, r²SCAN's added thermal resistivity is typically off by a factor of 1.6, either way, where the mark was 1.5. The worst three are off by 2.5 to 3, and the conductivity itself typically by 22%. Of 21 pairs of their samples that differ clearly, 15 are in the right order. A twelfth impurity gave no result. No oxide is in that check. The change in the force constants is cut off beyond the nearest atoms, in every method alike. Against r²SCAN's own forces for a frozen sound wave, on ten dopants, that put the bonds' part of the scattering off by about 10% in the middle of the acoustic band, and by a typical factor of 1.5 (2.7 at worst) at the lowest frequencies tested, either way. Against published calculations of 12 defects, r²SCAN's added resistivity is within 40% for nine. For three shallow dopants it's about two to four times smaller than theirs, which we haven't explained."}, "results": {"r²SCAN": {"mean_conductivity_at_300_K_W_per_m_K": {"pure": 50.4, "1e17 per cm³": 50.3, "1e18 per cm³": 50.2, "1e19 per cm³": 49.1, "1e20 per cm³": 42.4, "1e21 per cm³": 25.6}, "defects_per_cm3_that_lower_it_by": {"a tenth": 5.2e+19, "half": "over 1e21"}, "with_1e20_defects_per_cm3": {"fall_at_300_K_percent": 16, "added_thermal_resistivity_at_300_K_m_K_per_kW": 3.7, "conductivity_at_300_K_with_part_of_the_scattering_W_per_m_K": {"the change of mass alone": 43.3, "the change of the bonds alone": 49.3}, "other_conductivities_W_per_m_K": {"at 200 K": {"pure": 81.8, "with_defects": 62.7}, "at 400 K": {"pure": 36.0, "with_defects": 31.8}, "at 600 K": {"pure": 22.3, "with_defects": 20.6}, "with boundaries that limit free paths to 20 nm, at 300 K": {"pure": 19.7, "with_defects": 18.1}, "with boundaries that limit free paths to 100 nm, at 300 K": {"pure": 32.9, "with_defects": 28.3}, "with boundaries that limit free paths to 1000 nm, at 300 K": {"pure": 44.2, "with_defects": 36.9}}, "below_which_half_of_the_heat_is_carried_by_relaxation_times_at_300_K": {"frequency_THz": {"pure": 6.9}, "free_path_nm": {"pure": 33}}, "mean_scattering_rates_of_phonons_at_300_K_per_ns": {"2 THz": {"by_the_defects": 0.23, "by_their_mass_alone": 0.22, "by_their_bonds_alone": 0.019, "in_the_pure_crystal": 55}, "3 THz": {"by_the_defects": 1.6, "by_their_mass_alone": 1.5, "by_their_bonds_alone": 0.093, "in_the_pure_crystal": 140}, "4 THz": {"by_the_defects": 8.6, "by_their_mass_alone": 8.0, "by_their_bonds_alone": 0.29, "in_the_pure_crystal": 300}, "6 THz": {"by_the_defects": 160, "by_their_mass_alone": 150, "by_their_bonds_alone": 1.4, "in_the_pure_crystal": 330}, "8 THz": {"by_the_defects": 41, "by_their_mass_alone": 41, "by_their_bonds_alone": 6.3, "in_the_pure_crystal": 370}, "12 THz": {"by_the_defects": 30, "by_their_mass_alone": 18, "by_their_bonds_alone": 18, "in_the_pure_crystal": 540}}}, "lowest_resonance": {"frequency_THz": 6.2}, "the_guest's_neighbours": [{"to": "6 O", "distance_Å": 2.12, "stretching_constant_eV_per_Å2": 2.2}], "Mg's_neighbours_in_the_pure_crystal": [{"to": "6 O", "distance_Å": 2.1, "stretching_constant_eV_per_Å2": 1.4}], "principal_stiffnesses_against_moving_that_atom_alone_eV_per_Å2": {"Co": [11.7, 11.7, 11.7], "Mg in the pure crystal": [12.3, 12.3, 12.3]}}, "PBEsol": {"no_result": "No steady minimum was found in PBEsol, in the small supercell. The last of the 3 structures whose force constants were calculated had another state of the electrons when it was calculated again from fresh orbitals."}}, "agreement": "Fewer than two methods gave a result, so there's nothing to compare.", "structure": {"host": {"cell_in_Å": {"r²SCAN": {"a": 4.193}, "HSE06": {"a": 4.197}, "PBEsol": {"a": 4.208}}, "sites_in_r²SCAN": [["Mg", "4a", 0.0, 0.0, 0.0], ["O", "4b", 0.5, 0.5, 0.5]], "starting_structure": "a measured one from the Crystallography Open Database"}, "the_guest's_place_in_r²SCAN_as_fractions_of_the_cell": [0.0, 0.0, 0.0], "nearby_atoms_in_r²SCAN_in_Å_from_the_guest_with_x_along_a_and_y_in_the_plane_of_a_and_b": [["Co", 0.0, 0.0, 0.0], ["O", 0.0, 0.0, 2.12], ["O", 0.0, 2.12, 0.0], ["O", -2.12, 0.0, 0.0], ["O", 2.12, 0.0, 0.0], ["O", 0.0, -2.12, 0.0], ["O", 0.0, 0.0, -2.12], ["Mg", 2.09, 2.09, 0.0], ["Mg", -2.09, -2.09, 0.0], ["Mg", -2.09, 0.0, -2.09], ["Mg", 0.0, 2.09, -2.09], ["Mg", 2.09, 0.0, 2.09], ["Mg", 0.0, -2.09, 2.09], ["Mg", 2.09, -2.09, 0.0], ["Mg", 0.0, -2.09, -2.09], ["Mg", 2.09, 0.0, -2.09], ["Mg", -2.09, 2.09, 0.0], ["Mg", -2.09, 0.0, 2.09], ["Mg", 0.0, 2.09, 2.09]]}, "notes": {"on all the methods": ["These values are for this defect alone, spread at random, with no clusters or precipitates. The higher concentrations may be far more than the crystal can dissolve.", "Scattering by the defect's spin, or by its hopping between equivalent distortions, is left out.", "In r²SCAN the defect has less symmetry in the small supercell than in the large one. So where HSE06 and PBEsol split neighbours or stiffnesses that are alike in r²SCAN, that's probably their small supercell's doing.", "Spin–orbit coupling is left out.", "In r²SCAN, the added resistivity at 1e20 per cm³ changes by 0.76% without the finest mesh of wavevectors, by relaxation times, and by 0.58% if the second neighbours' own force constants come from the strain alone.", "The pure crystal's own force constants and scattering rates were calculated once beforehand, in 138 core-hours, which the runs below leave out."]}, "run_times": ["r²SCAN relaxation in VASP, 2 runs (64 to 216 atoms): 423 to 2,769 s each on 32 vCPUs (Intel Xeon).", "r²SCAN relaxation in VASP (64 atoms): 133 s on 16 vCPUs (Intel Xeon).", "r²SCAN force constants in VASP (64 atoms): 2,003 s on 16 vCPUs (AMD EPYC).", "the change in the force constants, and the supercell's stability, 3 runs: 2 s each on 4 vCPUs (AMD EPYC).", "r²SCAN force constants in VASP, 2 runs (216 atoms): 3,149 to 3,583 s each on 32 vCPUs (AMD EPYC, Intel Xeon).", "the T-matrix, and the Boltzmann equation in phono3py, 2 runs: 276 to 284 s each on 16 vCPUs (Intel Xeon).", "the scattering's phase shifts, for any resonances, 2 runs: 71 to 94 s each on 16 vCPUs (Intel Xeon).", "HSE06 relaxation in VASP, 2 runs (64 atoms): 193 to 2,746 s each on 16 vCPUs (AMD EPYC, Intel Xeon).", "HSE06 single point, with the orbitals' phases, in VASP (64 atoms): 197 s on 16 vCPUs (AMD EPYC).", "HSE06 force constants in VASP (64 atoms): 7,700 s on 16 vCPUs (Intel Xeon).", "PBEsol relaxation in VASP, 4 runs (64 atoms): 223 to 279 s each on 16 vCPUs (AMD EPYC, Intel Xeon).", "PBEsol force constants in VASP, 3 runs (64 atoms): 890 to 1,104 s each on 16 vCPUs (AMD EPYC, Intel Xeon)."]}